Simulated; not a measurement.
{"formula": "Ba2LaTi2O7", "space_group": "I4/mmm", "property": "orbital make-up of the electronic states", "method": {"name": "r²SCAN+U (U = 1.4 eV on Ti), with Löwdin's projections of the states", "program": "our DFT code", "known_error": "In our tests on eleven compounds of Cr to Ni, VASP's U, which acts on other orbitals than our DFT code's, gave the d states 1 to 9 points more of the valence edge, in one made the lowest empty state another band's, and moved the d states' centre up by up to 0.4 eV and the anion's p down by up to 0.6 in the five where those were compared, while another choice of orbitals often changes a share by 10 to 60% of itself."}, "notes": ["Our DFT code projects the states on free atoms' orbitals, made orthogonal by Löwdin's method, and our own script averages over energy, so counts and shares are approximate.", "A shell's centre is the mean energy of the middle 80% of its filled states, over all its element's atoms, and its marks are the means around their 10% and 90% points. Its count includes its share of the bonds, so a formally empty shell has one too.", "What a shell has below the lowest energy that is counted, as in the 2s bands of N, O and F, is left out, so its count can be short.", "Energies are from the Fermi level, and states are counted down to −12 eV, or −17 for Ba 5p. A shell may have gaps between its marks, so its centre is a mean and needn't be a level. Weight in a distant band can pull a mark far out, and the centre too.", "The U lowers the filled states of the shell that it acts on and raises the empty ones, so these figures depend on its size.", "Densities of states are of both spins, and are converged to about 5%, except beside narrow peaks and in dips. Those at the Fermi level are averaged over about 0.1 eV, so beside a steep edge they take in its tail.", "The rest of the states lies in shells that aren't named, such as most elements' outer s, or in no orbital, as between the atoms. Most metals' empty p shells aren't projected on, so their neighbours' counts and shares take in part of that weight.", "The empty d shell of Ba is projected on for the shares, and not for the counts.", "The d shells of Ba and La are wide enough to take in part of the neighbours' states, so their weight in the filled states and at the Fermi level can be too high.", "The f shell of La is empty in the free atom, so its count is mixed in from other states, and its weight in the filled states and at the Fermi level depends much on the projection.", "These states are calculated without spin–orbit coupling, which would split Ba 5p.", "The remaining notes are on the crystal's structure and ground state.", "r²SCAN+U can choose the wrong magnetic order, or give one to a crystal that really has none.", "A U can give moments to a compound with one d electron that really has none, as it does the metal SrVO₃, and VO₂, whose ions really pair."], "caution": "The crystal's structure or ground state is in some doubt; see the notes after the results.", "values": {"filled_shells": {"Ba 5p": {"electrons_per_atom": 5.8, "centre_eV": -14.04, "lower_mark_eV": -14.4, "upper_mark_eV": -13.0}, "La 5d": {"electrons_per_atom": 1.1, "centre_eV": -5.85, "lower_mark_eV": -7.1, "upper_mark_eV": -4.0}, "La 4f": {"electrons_per_atom": 0.2, "centre_eV": -4.69, "lower_mark_eV": -6.6, "upper_mark_eV": -1.9}, "Ti 3d": {"electrons_per_atom": 2.0, "centre_eV": -5.18, "lower_mark_eV": -6.9, "upper_mark_eV": -0.4}, "O 2p": {"electrons_per_atom": 5.0, "centre_eV": -5.16, "lower_mark_eV": -6.8, "upper_mark_eV": -3.8}}, "states_at_the_fermi_level_per_eV_per_atom": 0.09, "mean_states_per_eV_per_atom_in_ranges_from_the_fermi_level": {"−1.5 to 0 eV": 0.056, "−0.3 to 0 eV": 0.098, "0 to 0.3 eV": 0.1, "0 to 1.5 eV": 0.68}, "shares_at_the_fermi_level_percent": {"Ti 3d": 78, "O 2p": 13, "La 5d": 3, "La 4f": 3, "Ba 5d": 2, "the rest": 2}, "states_at_the_fermi_level_per_eV_per_atom_of_its_element": {"Ba 5d": 0.009, "La 5d": 0.037, "La 4f": 0.028, "Ti 3d": 0.42, "O 2p": 0.02}}, "structure": {"cell": {"a": 4.008, "c": 21.002}, "sites": [["Ba", "4e", 0, 0, 0.182], ["La", "2a", 0, 0, 0], ["Ti", "4e", 0, 0, 0.4063], ["O", "2b", 0, 0, 0.5], ["O", "4e", 0, 0, 0.3129], ["O", "8g", 0, 0.5, 0.0869]], "relaxed_in": "r²SCAN+U (U = 1.4 eV on Ti)", "starting_structure": "a calculated one, made by putting other elements into a structure from the Materials Project or the Crystallography Open Database and relaxing it with the learned potential PET-OMat"}, "ground_state": {"method": "r²SCAN+U", "program": "our DFT code", "energy_above_hull_meV_per_atom": 8, "magnetic_order": "antiferromagnetic"}, "notes_on_the_results": {"notes": ["Within 1.5 eV of the Fermi level the density of states, per eV and atom and averaged over about 0.1 eV, is highest (2.25) at the upper end of that range. Unaveraged, it is under 0.002, as in a gap or a very light band, from about −3.45 to −0.85 eV.", "The remaining notes are on the crystal's structure and ground state.", "In its magnetic order, a distortion strains the crystal by up to 0.4%, which is averaged out in the structure that is given.", "The electrons with a U may settle in several states, and this is the lowest that a search found in this cell.", "The ground state's Fermi level lies about 0.8 eV above a gap of about 2.6 eV, with 2 electrons between them for every 24 atoms.", "The crystal comes out as a metal with its U, which suits insulators: a U favours moments, and an order of charges or orbitals that would open a gap can be missed."]}, "run_times": {"this_property": ["Our DFT code, r²SCAN+U single point with density of states, 2 runs (24 atoms, 405 k-points, 2,601-point k-mesh for the density of states, spin-polarised): 4.2 to 5.0 min each on 16 vCPUs (AMD EPYC).", "Of these, the runs added for the analysis of the shells (methods run: r²SCAN+U) used 68 vCPU-minutes.", "Of these, the runs added for the analysis of the Fermi level (methods run: r²SCAN+U) used 80 vCPU-minutes.", "A calculation may also rest on runs that weren't added for it."]}}